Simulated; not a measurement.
{"formula": "YNiO3", "space_group": "Pnma", "property": "vacancy", "of": {"defect": "O vacancy", "site": ["O", "8d", 0.1953, 0.5501, 0.6966], "charge": 0}, "method": {"name": "r²SCAN+U (U = 2.4 eV on Ni) supercell, relaxed in a fixed cell", "program": "dft"}, "notes": ["It is in a ferromagnetic supercell of 80 atoms that repeats every 10.4 Å.", "The crystal is a metal, so the vacancy's electrons weren't started on chosen atoms, where a U might hold them.", "With a U, the energy of elemental O has a shift that is fitted to measured formation enthalpies.", "In the compound the chemical potential of O is at most its element's, and wherever it is lower, the vacancy costs less by as much.", "An element's sites are numbered in the order in which the structure lists them.", "The remaining notes are on the crystal's structure and ground state.", "r²SCAN+U can choose the wrong magnetic order, or give one to a crystal that really has none."], "caution": "The crystal's structure or ground state is in some doubt; see the notes after the results.", "structure": {"cell": {"a": 5.532, "b": 7.405, "c": 5.182}, "sites": [["Y", "4c", 0.0742, 0.25, 0.4807], ["Ni", "4a", 0, 0, 0], ["O", "4c", 0.4717, 0.25, 0.5997], ["O", "8d", 0.1953, 0.5501, 0.6966]], "relaxed_in": "r²SCAN+U (U = 2.4 eV on Ni)", "starting_structure": "a calculated one from the Materials Project"}, "values": {"formation_energy_with_its_atom_put_in_its_element_eV": 2.21, "the_same_with_no_atom_moved_eV": 3.2, "element_as": "O₂'s fitted energy", "change_of_net_moment_muB": 2.0}, "ground_state": {"method": "r²SCAN+U", "program": "dft", "energy_above_hull_meV_per_atom": 0, "magnetic_order": "ferromagnetic"}, "notes_on_the_results": {"notes": ["Of the sites that DFT relaxed, the cheapest is O2.", "Relaxing moves the nearest atoms: 2 Ni by 0.10 Å outwards on average; 1 Y by 0.15 Å outwards.", "The vacancy is set against the supercell relaxed without it, which lies 0.19 eV under the undistorted crystal. A learned potential (PET-OMat) gave DFT its first guesses, and found no other low minimum by pushing the atoms around this vacancy. Also relaxed: O1, 0.02 eV higher (its largest move is Y's 0.20 Å).", "The remaining notes are on the crystal's structure and ground state.", "The crystal comes out as a metal with its U, which suits insulators: a U favours moments, and an order of charges or orbitals that would open a gap can be missed."]}, "run_times": {"this_property": ["The learned potential PET-OMat, relaxations of a supercell with a vacancy (79 atoms, 2 defect positions): 49 s on 16 vCPUs (AMD EPYC).", "r²SCAN+U relaxation in a fixed cell, 3 runs (3×3×3 k-mesh, spin-polarised): from 2.7 min (79 atoms, 5 steps) to 6.0 min (80 atoms, 9 steps) on 16 vCPUs (AMD EPYC), summing to 13 min.", "r²SCAN+U single point, 3 runs (spin-polarised): from 35 s (20 atoms, 768 k-points) to 2.0 min (79 atoms, 3×3×3 k-mesh) on 16 vCPUs (AMD EPYC), summing to 4.5 min.", "r²SCAN+U single point (20 atoms, 108 k-points, spin-polarised): 27 s on 4 vCPUs (AMD EPYC).", "r²SCAN+U single point, 3 runs (192 k-points, spin-polarised): from 6.3 min (79 atoms) to 31 min (80 atoms) on 32 vCPUs, summing to 57 min.", "Together these used 35 vCPU-hours.", "Its runs, timed or not, include those on the perfect crystal, but not any shared ones behind its element's energy."]}}